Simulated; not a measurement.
{"formula": "K2H2P2O6·2H2O", "space_group": "P2_1/c", "property": "point defect", "of": {"defect": "O vacancy", "site": ["O", "4e", 0.278, 0.2093, 0.4493]}, "method": {"name": "r²SCAN supercell at one k-point, searched from several starting structures in PBEsol, corrected for its size, and set against HSE06's band edges", "program": "VASP 6.6.1, with our DFT code for the band edges and the permittivity, and pydefect 0.10.1 for the correction", "known_error": "Seven anion vacancies' levels were 0.6 eV from measured ones on average; formation energies were 0.5 eV off for Schottky and Frenkel pairs, nearly all in halides, and a like calculation of neutral oxygen vacancies was 0.8 eV off."}, "notes": ["The remaining notes are on the crystal's structure and ground state.", "The gap in r²SCAN is typically 20 to 30% too narrow, by our tests."], "caution": "Some of these results are doubtful; see the notes after them.", "values": {"stable_charges": null, "transition_levels": null, "formation_energy_with_fermi_level_at_valence_band_top_eV": null, "formation_energy_with_fermi_level_in_mid_gap_eV": null}, "structure": {"cell": {"a": 14.302, "b": 8.923, "c": 6.667, "beta": 98.26}, "sites": [["K", "4e", 0.1307, 0.1594, 0.1173], ["K", "4e", 0.3186, 0.6182, 0.9132], ["H", "4e", 0.0812, 0.6794, 0.7862], ["H", "4e", 0.2026, 0.5627, 0.3921], ["H", "4e", 0.3084, 0.5438, 0.4456], ["H", "4e", 0.3188, 0.1686, 0.5665], ["H", "4e", 0.3172, 0.2165, 0.8939], ["H", "4e", 0.4913, 0.1592, 0.3142], ["P", "4e", 0.0602, 0.5665, 0.0673], ["P", "4e", 0.4896, 0.0518, 0.8498], ["O", "4e", 0.0207, 0.7098, 0.1439], ["O", "4e", 0.1156, 0.6009, 0.8806], ["O", "4e", 0.1228, 0.0288, 0.717], ["O", "4e", 0.2554, 0.5931, 0.4951], ["O", "4e", 0.278, 0.2093, 0.4493], ["O", "4e", 0.3841, 0.0608, 0.778], ["O", "4e", 0.456, 0.6977, 0.6403], ["O", "4e", 0.4587, 0.0578, 0.2841]], "relaxed_in": "r²SCAN", "starting_structure": "a measured one from the Crystallography Open Database"}, "ground_state": {"method": "r²SCAN", "program": "our DFT code", "energy_above_hull_meV_per_atom": 57, "magnetic_order": "none"}, "notes_on_the_results": {"notes": ["Charges from +2 to −2 were calculated, in a supercell of 144 atoms whose images lie 11.1 Å apart. There, at one mean-value k-point, away from Γ, VASP relaxed 15 defect structures with PBEsol, and then, with r²SCAN, the best at each charge that the defect held. A relaxation stops, often at its first step in the second functional, once it is predicted to gain under 4 meV more in the first or 8 meV in the second, and that gain is counted. One that runs out of steps may have up to 50 meV left. The size correction (after Kumagai and Oba) uses a static permittivity of 4.7 to 6.7 by axis. Of three sites it is on the one that is lowest at a charge of 0, by 0.60 and 0.96 eV in PBEsol. Its other charges were started only there, and on another site its levels may differ. Of the eight sites that O has, only three were calculated.", "The band edges are HSE06's, by our DFT code, 6.8 eV apart. Aligned by the mean electrostatic potential, HSE06's valence-band top lies 0.67 eV below r²SCAN's, and its conduction-band bottom 0.23 eV above r²SCAN's, whose gap is 5.94 eV with the supercell's settings. Unless it is said below, a deep level stays put while those edges move, so its depth changes by that edge's shift.", "The defect's levels aren't settled, since at a charge of +2, +1, −1 and −2 a run didn't finish or didn't settle.", "The study goes on without counting those runs of the defect, so none of the numbers below is settled. That leaves no calculated state at a charge of +2, +1, −1 and −2, though one there may be stable. It may lie far lower, so any formation energy below may be far too high, and any charge beyond those that were calculated is a guess. The states that are counted give no level in the gap.", "At a charge of 0, its 2 nearest H (at first 0.98 Å away) move about 0.6 Å inwards, and two H have formed a bond of 0.75 Å.", "Formation energy, not settled: −0.05 eV with the Fermi level in mid-gap (−0.05 eV at the valence-band top and −0.05 eV at the conduction-band bottom), with a chemical potential, counted from the element at 0 K, of −3.40 eV for O, in equilibrium with solid KH₂PO₄ from the Materials Project, solid PH₃ from our own calculations and solid K₂HPO₄. By these energies the crystal can't form from H₂ and O₂ at 1000 K and 1 bar (−0.71 eV for H and −1.10 eV for O), so, of the growths that its competing phases allow, the one that needs the least of those gases is taken, whether or not it is the best. Under the conditions that favour it least, it costs 0.26 eV more. Where the energy is below zero, the defect would form until it had moved the Fermi level. These energies put the crystal 57 meV per atom above its competing phases of other formulas, so it is taken as level with them, which narrows the chemical potentials' range or fixes them.", "At a charge of +2, +1, −1 and −2 at least one starting structure didn't settle, or rearranged the whole cell, and is left out."]}, "run_times": {"this_property": ["Our DFT code, r²SCAN single point (72 atoms, 12 k-points): 11 s on 16 vCPUs (Intel Xeon).", "Our DFT code, HSE06 single point with band energies (72 atoms, 8 k-points, bands at 2 k-points): 3.9 min on 32 vCPUs (Intel Xeon).", "Our DFT code, r²SCAN single point with band energies (72 atoms, 30 k-points, bands at 4 k-points): 25 s on 16 vCPUs (Intel Xeon).", "Our DFT code, r²SCAN DFPT Γ-point phonons, permittivity and Born charges with their ground state (72 atoms, 12 k-points, further k-points of its own for the field's response): 7.6 min on 16 vCPUs (Intel Xeon).", "pydefect, finite-size charge corrections, 3 runs: 3 to 4 s each on 4 vCPUs (AMD EPYC), summing to 10 s.", "Its runs, timed or not, include those on the perfect crystal, and any on an element, but not those behind its hull of competing phases."]}}